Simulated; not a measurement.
{"formula": "MgTiRhAl", "space_group": "F-43m", "property": "elastic stiffness", "method": {"name": "r²SCAN, from the stresses under strains of about 1% with the atoms relaxed, at 0 K", "program": "dft", "known_error": "In our tests of r²SCAN on semiconductors and insulators without moments, the bulk modulus was typically 6% from the measured one (167 crystals), and the shear modulus 4%, mostly too high (57)."}, "notes": ["The constants are the independent ones, in Voigt's notation.", "The first three moduli are a polycrystal's, as Hill's means of Reuss's and Voigt's bounds, and they give the sound speeds and the Debye temperature. The hydrostatic bulk modulus is a single crystal's, in the limit of zero pressure. The minimum conductivity is Cahill's estimate of what vibrations alone would carry in the same solid fully disordered, at high temperature, and isn't the crystal's.", "An elastically stable crystal can still have unstable vibrations.", "The remaining notes are on the crystal's structure and ground state.", "In an intermetallic compound, boride, carbide or silicide of a transition metal, the gap in r²SCAN can be too wide as well as too narrow."], "values": {"bulk_modulus_GPa": 141, "shear_modulus_GPa": 67.4, "young_modulus_GPa": 174, "poisson_ratio": 0.29, "elastically_stable": true, "elastic_constants_GPa": {"C11": 186, "C12": 118, "C44": 105}, "density_g_per_cm3": 5.56, "hydrostatic_bulk_modulus_GPa": 141, "bulk_modulus_bounds_GPa": [141, 141], "shear_modulus_bounds_GPa": [57.7, 77.0], "universal_anisotropy_index": 1.7, "bulk_over_shear_modulus": 2.09, "young_moduli_along_x_y_z_GPa": [95.3, 95.3, 95.3], "linear_compressibilities_along_x_y_z_per_TPa": [2.37, 2.37, 2.37], "longitudinal_sound_speed_km_per_s": 6.44, "transverse_sound_speed_km_per_s": 3.48, "mean_sound_speed_km_per_s": 3.89, "debye_temperature_K": 468, "minimum_lattice_thermal_conductivity_W_per_m_K": 1.2}, "structure": {"cell": {"a": 6.227}, "sites": [["Mg", "4a", 0, 0, 0], ["Ti", "4c", 0.25, 0.25, 0.25], ["Rh", "4b", 0.5, 0.5, 0.5], ["Al", "4d", 0.75, 0.75, 0.75]], "relaxed_in": "r²SCAN", "starting_structure": "a calculated one from the Open Quantum Materials Database"}, "ground_state": {"method": "r²SCAN", "program": "dft", "energy_above_hull_meV_per_atom": 66, "magnetic_order": "none"}, "run_times": {"this_property": ["r²SCAN relaxation in a fixed cell for the elastic constants, 2 runs (4 atoms, 1,024 k-points, 4 steps): 27 to 38 s each on 4 vCPUs (AMD EPYC)."]}}